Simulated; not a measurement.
{"formula": "C16H12ClN3S", "space_group": "P-1", "property": "spin–orbit splittings at the band edges", "method": {"name": "r²SCAN with spin–orbit coupling", "program": "dft", "known_error": "In our tests on 11 semiconductors with no atom heavier than tellurium, r²SCAN's split-off energies were typically 5% under the measured ones (in Carrier and Wei, arXiv:cond-mat/0403409), while its gaps are usually too narrow, and its spin splittings have had only one test against measurement (Sakano et al., arXiv:1205.3005)."}, "notes": ["The bands, and so the gap, were made self-consistent with spin–orbit coupling, with no atom moved.", "The crystal has an inversion, which with time reversal keeps every level twofold, so no band's spins are split.", "Coordinates of k are in the reciprocal axes of the conventional cell.", "The remaining notes are on the crystal's structure and ground state.", "In a crystal of molecules, the gap in r²SCAN+rVV10 was typically 35 to 45% narrower than by G₀W₀ in our tests."], "values": {"r²SCAN_gap_without_the_coupling_eV": 2.24, "r²SCAN_gap_with_the_coupling_eV": 2.24, "valence_top_at": "zone-boundary point k = (0, 0.5, 0)", "conduction_bottom_at": "near k = (0.12, 0.33, 0.08)", "valence_spin_splitting_meV": 0, "valence_spin_splitting_coefficient_α_eV_Å": 0, "conduction_spin_splitting_meV": 0, "conduction_spin_splitting_coefficient_α_eV_Å": 0}, "structure": {"cell": {"a": 5.729, "b": 8.558, "c": 14.636, "alpha": 100.68, "beta": 91.04, "gamma": 101.85}, "sites": [["C", "2i", 0.041, 0.0325, 0.2056], ["C", "2i", 0.0708, 0.9548, 0.2841], ["C", "2i", 0.0774, 0.1728, 0.0779], ["C", "2i", 0.0967, 0.2085, 0.6052], ["C", "2i", 0.1285, 0.8108, 0.4389], ["C", "2i", 0.1596, 0.7401, 0.5234], ["C", "2i", 0.1263, 0.138, 0.6815], ["C", "2i", 0.2974, 0.9723, 0.3269], ["C", "2i", 0.2917, 0.4579, 0.8723], ["C", "2i", 0.3243, 0.9005, 0.4026], ["C", "2i", 0.291, 0.5948, 0.213], ["C", "2i", 0.3448, 0.2651, 0.9759], ["C", "2i", 0.3648, 0.5317, 0.7981], ["C", "2i", 0.3644, 0.6667, 0.138], ["C", "2i", 0.4226, 0.3539, 0.9032], ["C", "2i", 0.4303, 0.4992, 0.2451], ["H", "2i", 0.1453, 0.8276, 0.5869], ["H", "2i", 0.0219, 0.6314, 0.5238], ["H", "2i", 0.1338, 0.4812, 0.9073], ["H", "2i", 0.1305, 0.6143, 0.247], ["H", "2i", 0.251, 0.2818, 0.58], ["H", "2i", 0.266, 0.6131, 0.7741], ["H", "2i", 0.301, 0.1559, 0.7161], ["H", "2i", 0.2571, 0.7408, 0.1112], ["H", "2i", 0.3342, 0.709, 0.5281], ["H", "2i", 0.4529, 0.042, 0.3004], ["H", "2i", 0.4746, 0.202, 0.0011], ["H", "2i", 0.5014, 0.9137, 0.4342], ["N", "2i", 0.1354, 0.2567, 0.0081], ["N", "2i", 0.1383, 0.8494, 0.8905], ["N", "2i", 0.1587, 0.9285, 0.8185], ["S", "2i", 0.2749, 0.0892, 0.1376], ["Cl", "2i", 0.3438, 0.4144, 0.3414]], "relaxed_in": "r²SCAN+rVV10", "starting_structure": "a measured one from the Crystallography Open Database"}, "ground_state": {"method": "r²SCAN+rVV10", "program": "dft", "energy_above_hull_meV_per_atom": 285, "magnetic_order": "none"}, "notes_on_the_results": {"notes": ["Without the coupling, neither edge is a threefold level that lies clear of the other bands, so no split-off energy is given.", "The remaining notes are on the crystal's structure and ground state.", "Its volume ends 7% smaller than in the measured structure from which it began. The calculation leaves out thermal and zero-point expansion."]}, "run_times": {"this_property": ["r²SCAN single point, 2 runs (66 atoms): 5 s (18 k-points) and 11 s (56 k-points) on 16 vCPUs (AMD EPYC).", "r²SCAN single point with band energies, 2 runs (66 atoms, 18 k-points): 18 s (bands at 24 k-points) and 29 s (bands at 66 k-points) on 16 vCPUs (Intel Xeon).", "r²SCAN+SOC single point with band energies (66 atoms, 18 k-points, with a search for the band edges over many further k-points): 21 s on 16 vCPUs (AMD EPYC).", "Together these used 22 vCPU-minutes."]}}